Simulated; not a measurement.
{"formula": "Y2PtAu", "space_group": "Pmc2_1", "property": "electric field gradients and quadrupole couplings", "method": {"name": "r²SCAN", "program": "dft", "known_error": "These runs use's own PAW data, which differ from the ground state's."}, "notes": ["The gradients are for atoms at rest. Vzz is the tensor's principal value of largest size. A coupling is the size of eQVzz/h, for the isotope's tabulated quadrupole moment Q (Stone, IAEA, INDC(NDS)-0833, 2021). A site's number counts its element's sites in the structure's order.", "Spin–orbit coupling is left out, which can move the gradients at and beside Pt and Au. In our tests it moved some heavy elements' by next to nothing, and Bi's in Bi₂Se₃ by over half.", "We haven't compared a gradient at Pt with measurement, so the known error doesn't cover it."], "caution": "Some of these results are doubtful; see the notes after them.", "values": {"sites": {"Y1": {"Vzz_1e21_V_per_m2": -4.03, "asymmetry": 0.67}, "Y2": {"Vzz_1e21_V_per_m2": 5.11, "asymmetry": 0.37}, "Pt": {"Vzz_1e21_V_per_m2": -17.3, "asymmetry": 0.7}, "Au": {"Vzz_1e21_V_per_m2": -18.7, "asymmetry": 0.92, "Vzz_axis": "along a", "isotope": "197Au", "quadrupole_coupling_size_MHz": 247, "highest_NQR_line_MHz": 140}}}, "structure": {"cell": {"a": 4.591, "b": 5.603, "c": 7.129}, "sites": [["Y", "2a", 0, 0.1163, 0], ["Y", "2b", 0.5, 0.4003, 0.3687], ["Pt", "2a", 0, 0.4005, 0.6419], ["Au", "2b", 0.5, 0.0937, 0.723]], "relaxed_in": "r²SCAN", "starting_structure": "a guess, made by putting other elements into another crystal's structure, and relaxing or resizing it with learned potentials"}, "ground_state": {"method": "r²SCAN", "program": "dft", "energy_above_hull_meV_per_atom": 0, "magnetic_order": "none"}, "notes_on_the_results": {"notes": ["By Löwdin's projections in the DFT code, Au's d orbitals hold 9.58 electrons, and dxy + dx²−y² − (dxz + dyz)/2 − dz² is +0.01, with z along the axis of Vzz. These counts move charge from anions to cations, so they compare only between sites with like neighbours, and to about 0.03 electron. A positive imbalance makes Vzz more positive, but uneven p orbitals, which aren't counted, often outweigh it.", "The gradient at Pt is what is left of large parts that cancel.", "The gradient at Au is less sure than the known error says. Those of linear gold(I) were 11 to 38% too small, and those of square-planar gold(III) up to 1.9 mm/s off, most of all where the measured one is near zero.", "At Y1, Y2 and Pt, a coarser mesh of k-points may change the gradient by up to a quarter, or by 0.04 × 10²¹ V/m² where it is small.", "Where the asymmetry is near 1, Vzz's sign and axis say little."]}, "run_times": {"this_property": ["r²SCAN single point with electric field gradients (8 atoms, 2,268 k-points): 3.9 min on 4 vCPUs (Intel Xeon).", "r²SCAN single point with electric field gradients on a coarser k-mesh as a check (8 atoms, 1,078 k-points): 70 s on 4 vCPUs (Intel Xeon).", "r²SCAN single point (8 atoms, 480 k-points): 45 s on 4 vCPUs (AMD EPYC).", "Together these used 23 vCPU-minutes."]}}